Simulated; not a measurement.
{"material": "amorphous SiO₂/largely crystalline HfO₂ with an oxide layer of 50% Ra and 50% Th", "family": "dipole layers between amorphous silica and largely crystalline hafnia", "design": {"dopant": "Ra", "codopant": "Th", "share": 50}, "added_cations_1e14_per_cm2": {"Ra": 3.63, "Th": 3.63}, "method": "Learned potentials made this structure. NEP89 quenched the two films, and PET-MAD relaxed them, and then, with every mass set to 25 u, melted the middle of the stack at 5000 K, held it at 3200 K for 4.5 ps, cooled it to 1400 K in 9 ps and then to 100 K, and relaxed it. r²SCAN at 500 eV (PAW, Γ point, dipole correction) then relaxed it for up to 12 steps, towards 0.12 eV/Å. Atoms tagged 0 stayed where the potentials put them, and those tagged 2 moved as one body. The undoped stacks' and crystalline oxides' values were calculated beforehand in the DFT code, with the same PAW files. A threshold shift is the vacuum step of a blank, which is the same stack with a layer of HfO₂, less this stack's.", "check_against_measurements": "This method missed its check: for six elements, differences between mean shifts were 0.32 V off, where 0.25 was allowed and predicting no change gives 0.44. That supports a large change's direction, and not its size. The other quantities are unchecked. No measured shift was compared for Ra. No measured shift was compared for Th.", "limits": "There is no silicon channel, gate metal or fixed charge, and the layer was put at the interface by hand. The potentials have no explicit long-range electrostatics. PET-MAD's energies favour large dipoles more than r²SCAN's do, so it probably exaggerates differences between layers. The slab's free faces can set its gap. The melt's height is fixed by an assumed volume for each oxide, which the added thickness mostly repeats.", "note": "This is one small glass. Its step scatters from glass to glass by 0.6 to 1.2 V, depending on the layer, so only the mean of many is a prediction. A state's shares are as the DFT code divides it among the atoms, and another division would give other shares.", "zero_of_the_shifts": "The blank only adds HfO₂ to HfO₂, which should shift nothing, yet its vacuum step lies 0.26 ± 0.05 V from that of the stack with no layer, for an unknown cause. So the zero of these shifts is unsure by about that much, and those from the blank were mostly more negative than the measured ones.", "threshold_shift_of_all_cells_V": {"mean": -0.759, "standard_error": 0.076, "cells": 128, "mean_from_the_stack_with_no_layer": -0.494}, "r2SCAN": {"vacuum_step_hafnia_less_silica_eV": 0.056, "slab_gap_eV": 3.338, "highest_filled_state_shares": {"Si": 0.0, "O": 0.93, "Hf": 0.03, "Th": 0.0, "Ra": 0.04}, "lowest_empty_state_shares": {"Si": 0.0, "O": 0.44, "Hf": 0.48, "Th": 0.01, "Ra": 0.07}, "threshold_shift_V": -1.475, "largest_force_left_eV_per_angstrom": 0.505, "dopants": {"Ra": {"effective_coordination_number": 5.99, "oxygen_bond_angstrom": 2.792, "share_of_its_oxygens_on_Si": 0.44, "share_of_its_oxygens_on_Hf": 0.6}, "Th": {"effective_coordination_number": 5.21, "oxygen_bond_angstrom": 2.319, "share_of_its_oxygens_on_Si": 0.32, "share_of_its_oxygens_on_Hf": 0.64}}, "Si_O_Si_bridges": 44, "oxygens_on_one_Si": 8, "O_O_bonds": 0}, "structure_from_the_learned_potentials": {"cell_angstrom": [10.5, 10.5, 30.0], "elements": "Si O O Si Si Si Si O O Si Si O Si O O O O O O Si O O Si O O O O Si O Si O Si O O O O O O Si O O O Si O Si O Si Si O Si O Si Si O O Si O O O O O O O Si O Si O O O O O O O O O Hf Hf Hf O O O Hf O Hf O Hf O Hf Hf Hf O O O Hf O O Hf Hf O O Hf Hf O O O Hf O O Hf O O Hf O O O O O Hf Hf O O Hf O O Hf O O Hf Hf O O O O O O O O O O O Hf O O O O O O O Th Ra O Th Th Ra Th O O O O Ra O Ra O O", "tags": "00011000001101010111011001100101111101110100111110001101111001001010101012121222221222212211211211212121112211121121212211221222211121121121112211111111111111111111", "positions_angstrom": [[0.76, 0.581, 5.929], [4.452, 4.374, 8.095], [8.65, 3.185, 6.818], [0.41, 3.53, 12.965], [9.533, 4.516, 10.579], [4.683, 7.5, 6.628], [5.706, 1.906, 6.021], [0.191, 9.733, 6.636], [2.17, 0.05, 5.276], [8.631, 1.666, 6.229], [6.719, 6.991, 10.896], [3.594, 6.842, 10.361], [9.533, 9.768, 7.778], [1.438, 4.546, 13.7], [4.379, 6.017, 6.015], [8.148, 4.113, 11.302], [1.183, 1.844, 6.854], [1.469, 0.112, 11.54], [7.552, 7.015, 12.263], [7.697, 0.55, 12.975], [5.341, 3.475, 5.757], [5.631, 10.246, 9.476], [4.138, 5.546, 11.1], [3.704, 10.429, 7.531], [3.813, 7.754, 7.984], [1.016, 10.184, 14.521], [9.712, 6.114, 10.744], [9.352, 4.511, 7.422], [2.787, 3.875, 6.118], [2.18, 5.922, 13.256], [4.206, 8.718, 5.638], [7.957, 3.687, 12.858], [10.356, 10.064, 9.186], [6.939, 4.456, 13.8], [4.558, 10.493, 11.92], [7.203, 10.344, 11.613], [7.197, 1.58, 5.478], [5.724, 8.266, 11.004], [3.583, 3.382, 9.132], [5.734, 5.677, 11.184], [8.646, 0.603, 7.471], [3.64, 4.135, 10.566], [1.56, 3.396, 7.065], [2.054, 3.38, 8.611], [2.81, 7.655, 9.212], [0.249, 3.754, 11.363], [0.586, 6.908, 10.647], [10.452, 0.842, 14.101], [2.371, 9.139, 9.67], [7.62, 7.162, 7.777], [9.89, 1.242, 5.236], [4.726, 0.668, 8.561], [5.751, 9.874, 11.05], [0.8, 2.036, 13.36], [8.622, 8.436, 7.774], [0.96, 9.717, 10.33], [7.261, 6.869, 9.362], [3.967, 1.836, 9.437], [7.505, 2.152, 12.842], [9.582, 4.357, 9.018], [0.354, 4.46, 6.786], [0.252, 8.418, 11.079], [4.675, 0.869, 5.302], [4.265, 4.461, 6.47], [9.428, 3.876, 13.579], [3.661, 10.243, 5.906], [1.361, 6.84, 9.212], [8.454, 5.859, 7.193], [9.15, 9.142, 15.732], [5.608, 1.663, 7.638], [8.93, 6.306, 16.051], [6.298, 7.531, 6.89], [1.802, 7.256, 19.83], [6.489, 1.565, 24.762], [9.806, 8.329, 21.048], [5.05, 1.564, 23.236], [5.667, 9.43, 15.38], [10.306, 5.059, 23.232], [6.163, 10.312, 22.949], [8.933, 5.058, 24.7], [3.637, 6.819, 22.757], [10.301, 1.563, 23.233], [7.118, 2.143, 17.321], [5.048, 8.565, 23.242], [3.635, 10.317, 22.754], [7.636, 10.312, 24.334], [8.895, 3.303, 22.749], [3.702, 6.513, 20.588], [7.639, 6.811, 24.334], [7.639, 3.308, 24.332], [10.056, 5.121, 21.122], [4.244, 8.817, 16.75], [3.677, 8.569, 24.714], [3.046, 10.161, 20.707], [9.174, 9.253, 18.248], [8.889, 6.813, 22.75], [5.422, 8.766, 18.711], [7.655, 0.702, 18.58], [1.237, 8.564, 24.761], [2.653, 4.816, 20.195], [2.386, 6.813, 24.339], [0.904, 5.338, 19.495], [6.172, 3.312, 22.941], [1.212, 10.11, 19.996], [9.668, 1.114, 18.332], [0.925, 1.632, 19.474], [0.922, 3.311, 22.941], [6.494, 5.059, 24.762], [8.203, 7.833, 17.004], [4.271, 6.908, 18.668], [6.997, 7.429, 18.653], [2.388, 3.311, 24.335], [4.376, 5.692, 15.573], [9.769, 6.672, 18.846], [0.915, 6.813, 22.948], [3.761, 10.047, 18.869], [0.913, 10.314, 22.948], [0.238, 8.443, 19.357], [2.384, 10.314, 24.338], [8.929, 8.563, 24.705], [0.033, 3.48, 19.164], [3.177, 0.239, 17.059], [3.679, 1.564, 24.71], [3.644, 3.31, 22.753], [8.95, 3.26, 20.652], [6.164, 6.814, 22.951], [1.242, 5.061, 24.761], [10.3, 8.564, 23.234], [5.055, 5.061, 23.238], [4.644, 8.399, 13.876], [5.192, 5.335, 21.122], [4.442, 8.522, 20.916], [8.885, 10.314, 22.747], [7.776, 4.668, 19.809], [7.54, 2.006, 20.104], [6.489, 8.562, 24.764], [4.184, 1.83, 17.308], [6.428, 10.091, 19.729], [1.236, 1.567, 24.763], [10.289, 1.725, 21.102], [10.355, 10.322, 16.828], [9.819, 1.388, 15.465], [3.682, 5.062, 24.706], [8.929, 1.558, 24.707], [1.474, 6.331, 11.859], [3.902, 0.25, 15.01], [3.708, 5.588, 12.708], [6.804, 0.148, 14.242], [2.914, 9.799, 13.194], [5.543, 2.551, 15.369], [2.062, 7.109, 14.308], [2.842, 6.89, 16.821], [8.117, 6.67, 20.54], [5.007, 3.198, 19.534], [5.712, 6.376, 13.993], [9.287, 0.234, 13.113], [2.809, 1.59, 20.364], [1.472, 1.144, 17.451], [6.639, 9.716, 17.177], [9.637, 7.554, 13.838], [6.749, 7.729, 15.422], [9.356, 3.844, 16.732], [1.316, 8.918, 17.285], [1.484, 5.381, 17.535]]}, "structure_after_r2SCAN": {"cell_angstrom": [10.5, 10.5, 30.0], "elements": "Si O O Si Si Si Si O O Si Si O Si O O O O O O Si O O Si O O O O Si O Si O Si O O O O O O Si O O O Si O Si O Si Si O Si O Si Si O O Si O O O O O O O Si O Si O O O O O O O O O Hf Hf Hf O O O Hf O Hf O Hf O Hf Hf Hf O O O Hf O O Hf Hf O O Hf Hf O O O Hf O O Hf O O Hf O O O O O Hf Hf O O Hf O O Hf O O Hf Hf O O O O O O O O O O O Hf O O O O O O O Th Ra O Th Th Ra Th O O O O Ra O Ra O O", "tags": "00011000001101010111011001100101111101110100111110001101111001001010101012121222221222212211211211212121112211121121212211221222211121121121112211111111111111111111", "positions_angstrom": [[0.76, 0.581, 5.929], [4.452, 4.374, 8.095], [8.65, 3.185, 6.818], [0.395, 3.414, 12.915], [9.533, 4.401, 10.588], [4.683, 7.5, 6.628], [5.706, 1.906, 6.021], [0.191, 9.733, 6.636], [2.17, 0.05, 5.276], [8.631, 1.666, 6.229], [6.748, 6.973, 10.912], [3.631, 6.878, 10.404], [9.533, 9.768, 7.778], [1.616, 4.3, 13.53], [4.379, 6.017, 6.015], [8.132, 3.985, 11.262], [1.183, 1.844, 6.854], [1.415, 0.01, 11.539], [7.555, 6.994, 12.294], [7.641, 0.482, 13.03], [5.341, 3.475, 5.757], [5.624, 10.216, 9.442], [4.202, 5.57, 11.138], [3.704, 10.429, 7.531], [3.813, 7.754, 7.984], [0.935, 10.008, 14.466], [9.759, 5.98, 10.857], [9.352, 4.511, 7.422], [2.787, 3.875, 6.118], [2.249, 5.784, 13.258], [4.206, 8.718, 5.638], [7.968, 3.664, 12.853], [10.323, 10.065, 9.184], [6.818, 4.395, 13.654], [4.464, 10.444, 11.825], [7.113, 10.434, 11.61], [7.197, 1.58, 5.478], [5.766, 8.258, 11.005], [3.579, 3.406, 9.158], [5.79, 5.64, 11.064], [8.646, 0.603, 7.471], [3.629, 4.179, 10.58], [1.56, 3.396, 7.065], [2.054, 3.38, 8.611], [2.815, 7.604, 9.225], [0.245, 3.567, 11.301], [0.615, 6.795, 10.66], [10.338, 0.636, 14.073], [2.298, 9.082, 9.596], [7.62, 7.162, 7.777], [9.89, 1.242, 5.236], [4.726, 0.668, 8.561], [5.72, 9.86, 11.03], [0.618, 1.897, 13.368], [8.622, 8.436, 7.774], [0.914, 9.636, 10.318], [7.308, 6.887, 9.364], [3.98, 1.854, 9.432], [7.71, 2.093, 12.999], [9.582, 4.357, 9.018], [0.354, 4.46, 6.786], [0.199, 8.309, 10.991], [4.675, 0.869, 5.302], [4.265, 4.461, 6.47], [9.468, 3.992, 13.523], [3.661, 10.243, 5.906], [1.412, 6.705, 9.233], [8.454, 5.859, 7.193], [9.123, 8.784, 15.781], [5.608, 1.663, 7.638], [8.182, 5.987, 15.744], [6.298, 7.531, 6.89], [1.294, 7.265, 20.013], [6.016, 1.677, 24.755], [9.327, 8.408, 21.021], [4.578, 1.676, 23.229], [5.441, 9.594, 15.482], [9.833, 5.171, 23.225], [5.69, 10.425, 22.942], [8.461, 5.17, 24.693], [3.164, 6.931, 22.75], [9.828, 1.675, 23.226], [7.052, 2.225, 17.414], [4.576, 8.677, 23.235], [3.162, 10.429, 22.747], [7.163, 10.424, 24.327], [8.422, 3.416, 22.742], [3.23, 6.61, 20.604], [7.166, 6.923, 24.328], [7.167, 3.42, 24.325], [9.626, 5.239, 21.074], [3.865, 8.91, 16.738], [3.205, 8.681, 24.707], [2.708, 10.29, 20.691], [8.795, 9.306, 18.221], [8.416, 6.926, 22.743], [5.138, 8.842, 18.783], [7.426, 0.688, 18.652], [0.764, 8.676, 24.754], [2.28, 4.882, 20.058], [1.913, 6.926, 24.332], [0.517, 5.381, 19.422], [5.699, 3.424, 22.934], [0.88, 10.146, 20.012], [9.424, 1.11, 18.301], [0.548, 1.688, 19.488], [0.45, 3.423, 22.934], [6.022, 5.172, 24.755], [8.115, 7.518, 17.034], [3.873, 7.059, 18.73], [6.628, 7.39, 18.451], [1.915, 3.423, 24.328], [4.416, 5.704, 15.643], [9.306, 6.747, 18.698], [0.442, 6.925, 22.941], [3.658, 10.325, 18.944], [0.44, 10.426, 22.941], [-0.127, 8.508, 19.385], [1.911, 10.427, 24.331], [8.457, 8.676, 24.698], [-0.368, 3.533, 19.147], [3.087, 0.502, 17.108], [3.206, 1.676, 24.704], [3.171, 3.422, 22.746], [8.541, 3.367, 20.634], [5.691, 6.926, 22.944], [0.77, 5.173, 24.754], [9.827, 8.676, 23.227], [4.582, 5.173, 23.23], [4.543, 8.413, 13.969], [4.733, 5.48, 21.144], [4.062, 8.626, 20.931], [8.413, 10.426, 22.74], [7.27, 4.757, 19.955], [7.189, 1.988, 20.157], [6.017, 8.675, 24.757], [3.84, 2.205, 17.317], [6.526, 9.689, 19.85], [0.764, 1.679, 24.756], [9.901, 1.816, 21.094], [10.127, 10.196, 16.862], [9.648, 1.153, 15.421], [3.21, 5.174, 24.699], [8.456, 1.67, 24.7], [1.525, 6.318, 11.906], [3.78, 0.437, 15.027], [3.821, 5.638, 12.754], [6.68, 0.117, 14.257], [2.906, 9.815, 13.229], [5.456, 2.726, 15.464], [1.962, 6.847, 14.406], [2.65, 6.938, 16.794], [7.66, 6.824, 20.517], [4.766, 3.37, 19.578], [5.906, 6.429, 14.285], [9.189, -0.047, 13.122], [2.419, 1.692, 20.367], [1.247, 1.042, 17.464], [5.952, 10.254, 17.331], [9.708, 7.456, 13.752], [6.501, 7.967, 15.762], [9.228, 3.603, 16.605], [0.953, 8.744, 17.453], [1.083, 5.545, 17.478]]}, "run_times": ["melt and quench of 2 cells with the learned potential PET-MAD, 64 runs (164 atoms): 2,146 to 8,077 s each on 4 vCPUs (AMD EPYC, Intel Xeon).", "r²SCAN relaxation, 128 runs (164 atoms): 296 to 2,464 s each on 16 vCPUs (AMD EPYC, Intel Xeon).", "HSE06 single point, 4 runs (164 atoms): 992 to 1,272 s each on 16 vCPUs (Intel Xeon)."]}